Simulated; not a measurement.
{"formula": "CsBiVI6", "space_group": "P312", "property": "orbital make-up of the electronic states", "method": {"name": "r²SCAN+U+rVV10 (U = 1 eV on V), with Löwdin's projections of the states", "program": "our DFT code", "known_error": "In our tests on eleven compounds of Cr to Ni, VASP's U, which acts on other orbitals than our DFT code's, gave the d states 1 to 9 points more of the valence edge, in one made the lowest empty state another band's, and moved the d states' centre up by up to 0.4 eV and the anion's p down by up to 0.6 in the five where those were compared, while another choice of orbitals often changes a share by 10 to 60% of itself."}, "notes": ["Our DFT code projects the states on free atoms' orbitals, made orthogonal by Löwdin's method, and our own script averages over energy, so counts and shares are approximate.", "A shell's centre is the mean energy of the middle 80% of its filled states, over all its element's atoms, and its marks are the means around their 10% and 90% points. Its count includes its share of the bonds, so a formally empty shell has one too.", "Energies are from the valence-band top, and states are counted down to −17 eV. A shell may have gaps between its marks, so its centre is a mean and needn't be a level. Weight in a distant band can pull a mark far out, and the centre too.", "The U lowers the filled states of the shell that it acts on and raises the empty ones, so these figures depend on its size.", "The shares of the highest filled and the lowest empty state are means over any states that are degenerate with them. Those within 0.3 eV can differ, since a flatter band nearby can outweigh that state.", "The rest of the states lies in shells that aren't named, such as most elements' outer s, or in no orbital, as between the atoms. Most metals' empty p shells aren't projected on, so their neighbours' counts and shares take in part of that weight.", "The empty d shell of Cs isn't projected on, so the other atoms' shares take in part of that weight.", "These states are calculated without spin–orbit coupling, which would split Bi 6p, Cs 5p and I 5p.", "The remaining notes are on the crystal's structure and ground state.", "In our tests on five chlorides and bromides, the gap in r²SCAN with a U was up to 1.5 eV too narrow.", "With spin–orbit coupling a gap in r²SCAN+U+rVV10 is usually too narrow, so it needn't be nearer the real one than the gap without.", "r²SCAN+U+rVV10 can choose the wrong magnetic order, or give one to a crystal that really has none."], "caution": "The crystal's structure or ground state is in some doubt; see the notes after the results.", "structure": {"cell": {"a": 7.611, "c": 8.563}, "sites": [["Cs", "1a", 0, 0, 0], ["Bi", "1d", "1/3", "2/3", 0.5], ["V", "1f", "2/3", "1/3", 0.5], ["I", "6l", 0.3722, 0.021, 0.3007]], "relaxed_in": "r²SCAN+U+rVV10 (U = 1 eV on V)", "starting_structure": "a calculated one from the Alexandria database"}, "values": {"filled_shells": {"Cs 5p": {"electrons_per_atom": 6.0, "centre_eV": -8.13, "lower_mark_eV": -8.2, "upper_mark_eV": -8.1}, "Bi 6s": {"electrons_per_atom": 2.0, "centre_eV": -10.64, "lower_mark_eV": -13.2, "upper_mark_eV": -4.7}, "Bi 6p": {"electrons_per_atom": 2.3, "centre_eV": null, "lower_mark_eV": null, "upper_mark_eV": -2.4}, "V 3d": {"electrons_per_atom": 3.7, "centre_eV": -0.78, "lower_mark_eV": -2.5, "upper_mark_eV": -0.1}, "I 5p": {"electrons_per_atom": 5.4, "centre_eV": -2.01, "lower_mark_eV": -3.7, "upper_mark_eV": -1.0}}, "shares_within_0.3_eV_of_the_valence_band_top_percent": {"V 3d": 75, "I 5p": 22, "Bi 6p": 1, "Bi 6s": 1, "the rest": 1}, "shares_within_0.3_eV_of_the_conduction_band_bottom_percent": {"Bi 6p": 53, "I 5p": 30, "V 3d": 6, "the rest": 11}, "shares_of_the_highest_filled_state_percent": {"V 3d": 69, "I 5p": 29, "Bi 6s": 1, "the rest": 1}, "shares_of_the_lowest_empty_state_percent": {"Bi 6p": 56, "I 5p": 31, "the rest": 13}, "other_spins_edge_below_the_valence_band_top_eV": 0.8, "other_spins_edge_above_the_conduction_band_bottom_eV": 0.01, "top_and_bottom_have_opposite_spins": false}, "ground_state": {"method": "r²SCAN+U+rVV10", "program": "our DFT code", "energy_above_hull_meV_per_atom": 65, "magnetic_order": "ferromagnetic", "kind_of_order_is_decided_in_this_method": false}, "notes_on_the_results": {"notes": ["Part of Bi 6p lies far down, among the s bands, which pull its lower mark down to −10.5 eV, and can pull its centre too, which comes out at −4.10 eV, so neither is given as a value.", "The highest energy at which Cs 5p holds most of the states is −8.10 eV, and the next band begins 4.15 eV above that.", "The remaining notes are on the crystal's structure and ground state.", "The magnetic order is undecided, since the lowest states are too close to rank with confidence. The spins lie 7.6 Å or more apart and hardly couple, so they would be paramagnetic at all but the lowest temperatures.", "The gap depends on the order: in r²SCAN+U+rVV10 and on the same k-points, another state, with opposed spins and no net moment, has a gap that is 0.09 eV wider."]}, "run_times": {"this_property": ["Our DFT code, r²SCAN+U+rVV10 single point with density of states (9 atoms, 48 k-points, 567-point k-mesh for the density of states, spin-polarised): 2.0 min on 16 vCPUs (Intel Xeon)."]}}